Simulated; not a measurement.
{"fragment": "SiClF", "formula": "SiClF", "face": "HfSi(210)", "about": "Part of a network of reactions for the thermal atomic layer deposition of HfSi on itself. The slab was cut from the crystal at rev-vdW-DF2's lattice (a = 6.878, b = 3.778, c = 5.234 Å), and is 6.0 Å thick, with its lowest 42% of atoms held and Si outermost. In rev-vdW-DF2 it had the lowest surface energy of 39 endings of 9 low-index faces that aren't polar, each in its smallest cell, at chemical potentials midway between those of the film's equilibria with its two neighbouring solids. In rev-vdW-DF2's tests of this slab with Cl, CO and an adatom, a finer k-mesh than the energies' moved an energy of adsorption by up to 0.004 eV (0.2%), a wider cell (where the site was the same) by 0.009 eV (0.5%), and more held layers by 0.07 eV (4.1%), where the percentages are of those energies' mean size.", "method": "Plane-wave PAW DFT. rev-vdW-DF2 made the structures and vibrations, from starts that learned potentials proposed, and r²SCAN+rVV10, optB88-vdW and RPBE are single points on those structures. optB88-vdW is close kin to rev-vdW-DF2, so their agreement shows little, and RPBE has no dispersion, so it binds large fragments too weakly. A star marks what is adsorbed. Each fragment is alone in its cell on a clean face, where a film that grows is crowded and rough. Energies are electronic, with no zero-point energy unless they say so. The slab is Hf24Si24, with its lowest 20 atoms held, in a cell of 1.07 nm² by 22.5 Å, with a dipole correction. Its k-mesh is 2×2 shifted for structures and 3×3 for energies, which are extrapolated from a Gaussian smearing of 0.2 eV. Each energy had a search for lower electronic states. rev-vdW-DF2's also tested for a magnet, and the other methods have spin only where it found one. Free molecules and solids were relaxed in rev-vdW-DF2 too, in cells and meshes of their own, and each method has one cutoff for them and the slab. Atoms count as bonded within 1.22 times the sum of their covalent radii plus 0.1 Å, and hollows of different stacking aren't told apart. Wavenumbers are with the slab held still, so by the reduced mass the stretch of a bond to one of its atoms is too low, by up to about half where that atom is much the lighter.", "search": "The learned potential PET-MAD relaxed 112 starts, which were made by docking it at random sites. It then tried 64 changes to the lowest. Another learned potential relaxed 144 more starts. DFT relaxed 5 of the proposed structures.", "known_errors": ["Against 9 binding energies of H, O and small molecules on Ru, Rh and Ir, derived from measurements, the mean absolute error was 0.33 eV (29% of the mean size) in rev-vdW-DF2, 0.49 (43%) in r²SCAN+rVV10, 0.33 (29%) in optB88-vdW and 0.29 (25%) in RPBE. In rev-vdW-DF2, all of them were too strong. RPBE's error is mostly that of NH₃ and two alkanes, which it binds too weakly or not at all. In rev-vdW-DF2, 7 differences between them of over 0.2 eV (0.61 on average) were 25% off, and 100% had the right sign. So rev-vdW-DF2 missed our pass mark (0.2 eV and 25%, with differences under 50% off and 85% right in sign). Trends between faces are barely tested. No measured case had a halogen, a precursor or a large ligand, or was on Mo or a compound.", "A random 75 early fragments were searched again, about three times as hard and from another seed. In rev-vdW-DF2 that found a state over 0.1 eV lower (3% of a mean formation energy) in 6 of them, by at most 0.8 eV. The larger ones among them had had about 50 to 65 starts on PET-MAD, where later ones have 112."], "first_starts_that_became_something_else_on_PET-MAD": {"SiF* + Cl*": 1, "Cl* + F* + Si*": 1}, "formation_energy_eV": {"reaction": "HF(g) + SiH4(g) + HCl(g) → SiClF* + 3 H2(g)", "rev-vdW-DF2": -2.93, "r²SCAN+rVV10": -2.98, "optB88-vdW": -2.97, "RPBE": -2.1, "range": "0.88 eV, 32% of their mean size (0.05 eV without RPBE)", "signs": "agree"}, "in_rev-vdW-DF2": {"bonded": "Si to 2 Hf and 1 Si; Cl to 1 Hf", "bonds_to_the_slab_Å": {"Si2–Si(s)": [2.44], "Si2–Hf(s)": [2.57, 3.15], "Cl3–Hf(s)": [2.62]}, "own_bonds_Å": {"F1–Si2": 1.62, "Si2–Cl3": 2.28}, "bader_charge_e": -0.53, "bader_charges_e": {"F1": -0.86, "Si2": 1.04, "Cl3": -0.7}, "work_function_eV": {"clean": 4.4, "with_it": 4.78}, "d_band_centre_of_the_bonded_atoms_when_clean_eV": 1.42, "largest_move_of_a_slab_atom_Å": 0.16, "wavenumbers_cm-1": "67 86 91 166 196 213 241 334 807", "poses_and_their_eV_above_it_on_the_structures_mesh": [["Si to 2 Hf and 1 Si; Cl to 1 Hf", 0.0], ["Si to 2 Hf and 1 Si; Cl to 1 Hf", 0.11], ["Si to 2 Hf and 1 Si; Cl to 1 Hf", 0.15], ["F to 1 Hf; Si to 2 Hf and 1 Si", 0.23]], "structure_Å": "F1 0.00 0.00 2.91; Si2 0.83 -0.18 1.53; Cl3 2.69 0.90 2.26; Hf(s) 0.70 -1.16 -0.85; Hf(s) 2.84 1.41 -0.30; Si(s) 0.00 1.48 -0.07"}, "run_times": ["a search for a fragment's poses with the learned potential PET-MAD (51 atoms): 134 s on 16 vCPUs (AMD EPYC).", "relaxations with a learned potential, and not DFT (51 atoms): 15 s on one shared H100.", "rev-vdW-DF2 relaxation of a slab, 6 runs (48 to 51 atoms): 61 to 233 s each on 16 vCPUs (AMD EPYC, Intel Xeon).", "rev-vdW-DF2 single point on a slab, with a search for lower electronic states, 3 runs (48 to 51 atoms): 25 to 551 s each on 16 vCPUs (Intel Xeon).", "r²SCAN+rVV10 single point on a slab, with a search for lower electronic states, 2 runs (48 to 51 atoms): 90 to 149 s each on 16 vCPUs (AMD EPYC, Intel Xeon).", "optB88-vdW single point on a slab, with a search for lower electronic states, 2 runs (48 to 51 atoms): 32 to 50 s each on 16 vCPUs (AMD EPYC).", "RPBE single point on a slab, with a search for lower electronic states, 2 runs (48 to 51 atoms): 24 to 40 s each on 16 vCPUs (AMD EPYC, Intel Xeon).", "rev-vdW-DF2 force constants of an adsorbate by finite differences in the DFT code (51 atoms): 586 s on 16 vCPUs (Intel Xeon)."]}